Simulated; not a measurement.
{"material": "amorphous SiO₂/largely crystalline HfO₂ with an oxide layer of 75% Ca and 25% P", "family": "dipole layers between amorphous silica and largely crystalline hafnia", "design": {"dopant": "P", "codopant": "Ca", "share": 75}, "added_cations_1e14_per_cm2": {"Ca": 5.44, "P": 1.81}, "method": "Learned potentials made this structure. NEP89 quenched the two films, and PET-MAD relaxed them, and then, with every mass set to 25 u, melted the middle of the stack at 5000 K, held it at 3200 K for 4.5 ps, cooled it to 1400 K in 9 ps and then to 100 K, and relaxed it. r²SCAN at 500 eV (PAW, Γ point, dipole correction) then relaxed it for up to 12 steps, towards 0.12 eV/Å. Atoms tagged 0 stayed where the potentials put them, and those tagged 2 moved as one body. The undoped stacks' and crystalline oxides' values were calculated beforehand in the DFT code, with the same PAW files. A threshold shift is the vacuum step of a blank, which is the same stack with a layer of HfO₂, less this stack's. In trials with P alone, no chain of bonds joined the silica to the hafnia in 3 of 16 cells. The shift of such a cell is that of two separate faces with the oxide between them, and not of a bonded gate stack.", "check_against_measurements": "This method missed its check: for six elements, differences between mean shifts were 0.32 V off, where 0.25 was allowed and predicting no change gives 0.44. That supports a large change's direction, and not its size. The other quantities are unchecked. No measured shift was compared for Ca. No measured shift was compared for P.", "limits": "There is no silicon channel, gate metal or fixed charge, and the layer was put at the interface by hand. The potentials have no explicit long-range electrostatics. PET-MAD's energies favour large dipoles more than r²SCAN's do, so it probably exaggerates differences between layers. The slab's free faces can set its gap. The melt's height is fixed by an assumed volume for each oxide, which the added thickness mostly repeats.", "note": "This is one small glass. Its step scatters from glass to glass by 0.6 to 1.2 V, depending on the layer, so only the mean of many is a prediction. A state's shares are as the DFT code divides it among the atoms, and another division would give other shares.", "zero_of_the_shifts": "The blank only adds HfO₂ to HfO₂, which should shift nothing, yet its vacuum step lies 0.26 ± 0.05 V from that of the stack with no layer, for an unknown cause. So the zero of these shifts is unsure by about that much, and those from the blank were mostly more negative than the measured ones.", "threshold_shift_of_all_cells_V": {"mean": -0.69, "standard_error": 0.088, "cells": 128, "mean_from_the_stack_with_no_layer": -0.425}, "r2SCAN": {"vacuum_step_hafnia_less_silica_eV": -0.904, "slab_gap_eV": 4.284, "highest_filled_state_shares": {"O": 0.96, "Si": 0.0, "Hf": 0.04, "P": 0.0, "Ca": 0.0}, "lowest_empty_state_shares": {"O": 0.43, "Si": 0.0, "Hf": 0.56, "P": 0.0, "Ca": 0.0}, "threshold_shift_V": -0.792, "largest_force_left_eV_per_angstrom": 0.111, "dopants": {"Ca": {"effective_coordination_number": 4.57, "oxygen_bond_angstrom": 2.332, "share_of_its_oxygens_on_Si": 0.25, "share_of_its_oxygens_on_Hf": 0.71}, "P": {"effective_coordination_number": 3.95, "oxygen_bond_angstrom": 1.542, "share_of_its_oxygens_on_Si": 0.0, "share_of_its_oxygens_on_Hf": 0.62}}, "Si_O_Si_bridges": 45, "oxygens_on_one_Si": 6, "O_O_bonds": 0}, "structure_from_the_learned_potentials": {"cell_angstrom": [10.5, 10.5, 29.0], "elements": "O O O O O Si Si O O O O O O O Si O O Si O O O Si Si Si Si O O Si O O O Si O Si O O O O O O O Si O O O Si O Si O O Si Si O O Si O Si O O Si Si O O O Si O Si O O Si O Si O O O O Hf Hf O Hf Hf O O O O O O O O Hf O O Hf Hf O Hf O Hf Hf O O O Hf O Hf Hf O Hf O Hf O O O O Hf O Hf Hf O Hf O Hf O Hf O O O O O O O O O O O O O O O Hf Hf Hf O O O O P O O Ca P Ca O Ca O O O O Ca Ca O O Ca", "tags": "0001000011000001111000010111010011111001001001101011111011010011100111102112122122111112222121222111112112221121221212221112111222121122212121121111111111111111111", "positions_angstrom": [[8.595, 2.858, 5.125], [7.49, 2.323, 7.435], [4.572, 2.184, 7.719], [4.021, 2.644, 14.467], [8.938, 7.068, 8.376], [7.246, 3.088, 6.026], [4.482, 1.883, 6.13], [7.182, 4.684, 6.308], [8.138, 3.123, 11.58], [5.085, 10.493, 9.15], [0.291, 10.341, 7.789], [3.583, 8.041, 5.673], [9.866, 8.601, 6.083], [5.073, 6.066, 6.237], [10.054, 2.414, 5.727], [10.218, 4.692, 11.43], [1.937, 6.176, 12.03], [4.916, 1.59, 9.18], [3.566, 2.019, 9.949], [5.875, 2.416, 5.446], [7.478, 7.368, 6.274], [3.532, 6.531, 6.277], [8.811, 2.454, 8.357], [4.583, 2.309, 13.017], [6.568, 6.095, 6.811], [9.016, 3.767, 9.217], [2.87, 10.005, 10.431], [3.024, 3.244, 10.799], [2.935, 6.519, 7.797], [3.2, 4.642, 9.939], [10.207, 0.818, 5.389], [3.209, 9.513, 6.26], [3.318, 8.745, 12.702], [9.06, 10.428, 11.572], [9.938, 1.194, 12.016], [1.571, 2.718, 11.312], [8.95, 1.152, 9.24], [2.65, 5.409, 5.463], [6.499, 6.269, 8.432], [6.144, 2.241, 10.051], [4.184, 0.282, 5.885], [2.167, 3.931, 6.004], [1.055, 5.913, 9.512], [8.343, 9.506, 7.902], [10.048, 2.59, 7.337], [7.716, 6.723, 9.438], [6.166, 2.312, 12.799], [9.527, 10.202, 8.799], [7.869, 5.516, 10.504], [0.786, 3.398, 5.301], [3.067, 10.165, 12.021], [0.86, 1.783, 12.449], [9.78, 9.668, 10.29], [4.429, 7.962, 9.845], [0.652, 5.996, 11.1], [2.064, 4.099, 7.638], [3.903, 9.348, 9.311], [4.125, 0.813, 12.541], [1.741, 9.798, 5.665], [8.84, 4.258, 10.725], [8.673, 8.107, 7.107], [3.147, 9.31, 7.863], [10.169, 7.249, 11.442], [8.145, 6.748, 13.09], [8.67, 7.708, 11.913], [3.262, 2.797, 5.599], [2.335, 5.307, 8.709], [7.658, 7.892, 10.604], [7.555, 0.505, 11.437], [6.984, 2.013, 11.437], [8.939, 9.177, 12.601], [0.245, 10.005, 6.199], [3.874, 2.629, 23.809], [9.079, 4.671, 18.984], [5.369, 2.684, 20.182], [1.433, 2.628, 23.869], [9.474, 0.781, 19.602], [2.582, 4.378, 23.444], [9.082, 7.878, 21.855], [0.798, 7.955, 19.585], [10.494, 6.127, 22.345], [9.123, 9.633, 23.805], [6.402, 4.56, 18.509], [3.515, 5.713, 17.45], [0.8, 2.54, 13.856], [5.111, 9.69, 20.25], [0.547, 10.448, 15.817], [9.122, 2.632, 23.807], [6.681, 2.63, 23.862], [2.581, 0.878, 23.442], [6.362, 0.88, 22.044], [4.932, 6.045, 20.222], [7.828, 4.379, 23.436], [0.54, 4.307, 19.325], [1.433, 9.626, 23.868], [10.496, 2.63, 22.339], [9.085, 0.886, 21.851], [4.383, 4.319, 19.153], [6.293, 0.778, 19.733], [7.826, 10.078, 19.739], [1.921, 5.029, 15.142], [0.058, 9.679, 20.222], [2.581, 7.876, 23.445], [5.917, 0.252, 17.866], [8.679, 6.387, 14.969], [5.244, 6.13, 22.335], [6.358, 4.38, 22.045], [7.829, 7.879, 23.437], [0.529, 6.096, 20.245], [3.586, 4.045, 15.911], [3.834, 0.88, 21.857], [5.223, 5.207, 15.458], [6.682, 6.13, 23.86], [3.875, 9.632, 23.814], [1.586, 6.54, 16.601], [3.833, 7.884, 21.858], [4.422, 7.904, 19.694], [7.831, 0.88, 23.434], [1.11, 0.879, 22.053], [10.497, 9.627, 22.338], [0.316, 7.6, 17.778], [7.6, 4.018, 19.922], [10.412, 2.57, 20.218], [5.244, 2.63, 22.336], [2.008, 2.65, 16.316], [0.676, 4.788, 17.359], [4.482, 3.142, 17.465], [1.108, 4.38, 22.058], [1.435, 6.127, 23.875], [3.877, 6.13, 23.811], [2.636, 8.231, 19.072], [6.682, 9.63, 23.863], [0.059, 6.996, 15.184], [2.493, 3.654, 19.304], [9.079, 4.386, 21.852], [3.831, 4.384, 21.855], [9.123, 6.129, 23.816], [7.857, 2.133, 19.363], [1.11, 7.874, 22.056], [4.977, 7.066, 16.253], [5.243, 9.631, 22.339], [0.375, 3.648, 15.57], [6.119, 1.301, 15.662], [6.36, 7.881, 22.046], [3.075, 7.563, 15.613], [5.478, 7.723, 18.06], [10.263, 0.713, 16.844], [9.066, 10.484, 17.5], [9.732, 2.077, 16.332], [4.036, 6.78, 11.525], [5.363, 0.204, 16.371], [2.403, 0.912, 14.935], [3.847, 0.374, 16.531], [7.452, 8.859, 17.563], [7.228, 7.095, 16.056], [1.702, 0.356, 12.687], [3.989, 3.514, 12.066], [0.588, 1.005, 18.155], [6.834, 3.446, 16.425], [1.59, 7.702, 13.664], [8.93, 4.478, 15.314], [5.68, 9.274, 15.876], [2.79, 1.643, 18.198]]}, "structure_after_r2SCAN": {"cell_angstrom": [10.5, 10.5, 29.0], "elements": "O O O O O Si Si O O O O O O O Si O O Si O O O Si Si Si Si O O Si O O O Si O Si O O O O O O O Si O O O Si O Si O O Si Si O O Si O Si O O Si Si O O O Si O Si O O Si O Si O O O O Hf Hf O Hf Hf O O O O O O O O Hf O O Hf Hf O Hf O Hf Hf O O O Hf O Hf Hf O Hf O Hf O O O O Hf O Hf Hf O Hf O Hf O Hf O O O O O O O O O O O O O O O Hf Hf Hf O O O O P O O Ca P Ca O Ca O O O O Ca Ca O O Ca", "tags": "0001000011000001111000010111010011111001001001101011111011010011100111102112122122111112222121222111112112221121221212221112111222121122212121121111111111111111111", "positions_angstrom": [[8.595, 2.858, 5.125], [7.49, 2.323, 7.435], [4.572, 2.184, 7.719], [3.908, 2.297, 14.483], [8.938, 7.068, 8.376], [7.246, 3.088, 6.026], [4.482, 1.883, 6.13], [7.182, 4.684, 6.308], [8.031, 3.118, 11.604], [5.04, 10.49, 9.182], [0.291, 10.341, 7.789], [3.583, 8.041, 5.673], [9.866, 8.601, 6.083], [5.073, 6.066, 6.237], [10.054, 2.414, 5.727], [10.149, 4.663, 11.441], [1.901, 6.029, 12.069], [4.844, 1.582, 9.195], [3.453, 1.985, 9.911], [5.875, 2.416, 5.446], [7.478, 7.368, 6.274], [3.532, 6.531, 6.277], [8.811, 2.454, 8.357], [4.505, 2.103, 13.021], [6.568, 6.095, 6.811], [8.998, 3.749, 9.238], [2.806, 9.858, 10.414], [2.964, 3.201, 10.814], [2.935, 6.519, 7.797], [3.184, 4.61, 9.956], [10.207, 0.818, 5.389], [3.209, 9.513, 6.26], [3.134, 8.637, 12.761], [9.017, 10.397, 11.559], [9.874, 1.187, 11.985], [1.493, 2.728, 11.327], [8.949, 1.149, 9.23], [2.65, 5.409, 5.463], [6.499, 6.269, 8.432], [6.046, 2.24, 10.095], [4.184, 0.282, 5.885], [2.167, 3.931, 6.004], [1.059, 5.893, 9.531], [8.343, 9.506, 7.902], [10.048, 2.59, 7.337], [7.713, 6.718, 9.449], [6.099, 2.173, 12.847], [9.527, 10.202, 8.799], [7.811, 5.485, 10.492], [0.786, 3.398, 5.301], [2.973, 10.037, 12.002], [0.804, 1.744, 12.434], [9.762, 9.652, 10.283], [4.469, 7.934, 9.81], [0.621, 5.942, 11.118], [2.064, 4.099, 7.638], [3.898, 9.313, 9.306], [4.122, 0.627, 12.428], [1.741, 9.798, 5.665], [8.769, 4.229, 10.744], [8.673, 8.107, 7.107], [3.147, 9.31, 7.863], [10.167, 7.219, 11.414], [8.241, 6.684, 13.15], [8.693, 7.669, 11.955], [3.262, 2.797, 5.599], [2.335, 5.307, 8.709], [7.667, 7.854, 10.645], [7.515, 0.475, 11.395], [6.911, 1.969, 11.46], [8.912, 9.158, 12.602], [0.245, 10.005, 6.199], [3.602, 1.857, 23.932], [8.968, 3.691, 18.837], [5.033, 1.867, 20.295], [1.16, 1.856, 23.992], [9.274, 0.081, 19.677], [2.31, 3.606, 23.566], [8.81, 7.105, 21.978], [0.484, 7.191, 19.73], [10.221, 5.355, 22.468], [8.85, 8.86, 23.928], [6.274, 3.861, 18.777], [3.471, 5.146, 17.587], [0.742, 2.375, 13.901], [4.853, 8.894, 20.372], [0.441, 10.064, 15.899], [8.85, 1.86, 23.93], [6.408, 1.858, 23.985], [2.308, 0.105, 23.565], [6.089, 0.108, 22.167], [4.678, 5.323, 20.353], [7.556, 3.607, 23.559], [0.415, 3.557, 19.427], [1.16, 8.854, 23.991], [10.223, 1.857, 22.462], [8.812, 0.114, 21.974], [4.26, 3.561, 19.328], [6.026, 0.012, 19.879], [7.611, 9.351, 19.709], [1.851, 4.673, 15.351], [-0.168, 8.963, 20.325], [2.309, 7.104, 23.568], [5.455, -0.272, 18.024], [8.708, 6.073, 15.006], [4.971, 5.358, 22.458], [6.085, 3.608, 22.168], [7.556, 7.106, 23.56], [0.145, 5.319, 20.356], [3.485, 3.593, 16.06], [3.562, 0.108, 21.98], [5.194, 4.672, 15.619], [6.409, 5.358, 23.983], [3.602, 8.86, 23.937], [1.539, 6.107, 16.902], [3.56, 7.112, 21.981], [4.162, 7.121, 19.756], [7.559, 0.108, 23.557], [0.838, 0.106, 22.176], [10.224, 8.855, 22.461], [-0.075, 7.016, 17.945], [7.606, 3.281, 20.046], [10.154, 1.862, 20.371], [4.972, 1.857, 22.459], [1.917, 2.197, 16.383], [0.648, 4.336, 17.551], [4.383, 2.567, 17.544], [0.836, 3.608, 22.18], [1.162, 5.355, 23.998], [3.605, 5.358, 23.934], [2.321, 7.203, 19.028], [6.41, 8.858, 23.986], [0.065, 6.656, 15.358], [2.329, 2.92, 19.359], [8.807, 3.613, 21.975], [3.558, 3.611, 21.978], [8.85, 5.357, 23.939], [7.599, 1.369, 19.64], [0.837, 7.102, 22.179], [4.96, 6.518, 16.406], [4.971, 8.858, 22.462], [0.29, 3.298, 15.7], [6.081, 0.747, 15.858], [6.087, 7.108, 22.169], [3.069, 7.08, 15.831], [5.396, 7.115, 18.241], [10.139, 0.304, 16.931], [8.913, 10.06, 17.544], [9.649, 1.688, 16.439], [3.952, 6.773, 11.469], [5.216, -0.335, 16.448], [2.225, 0.592, 14.876], [3.7, -0.164, 16.33], [7.396, 8.29, 17.658], [7.202, 6.598, 16.134], [1.651, 0.328, 12.604], [3.922, 3.348, 12.107], [0.438, 0.517, 18.273], [6.706, 2.936, 16.583], [1.727, 7.269, 13.953], [8.957, 4.163, 15.297], [5.619, 8.727, 16.047], [2.725, 0.998, 18.133]]}, "run_times": ["melt and quench of 2 cells with the learned potential PET-MAD, 64 runs (163 atoms): 2,156 to 5,299 s each on 4 vCPUs (AMD EPYC, Intel Xeon).", "r²SCAN relaxation, 128 runs (163 atoms): 114 to 1,486 s each on 16 vCPUs (AMD EPYC, Intel Xeon).", "HSE06 single point, 4 runs (163 atoms): 415 to 686 s each on 16 vCPUs (AMD EPYC, Intel Xeon)."]}